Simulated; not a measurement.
{"formula": "K6NbAs3O", "space_group": "P2_13", "property": "relaxed structure and formation energy", "method": {"name": "r²SCAN+rVV10", "program": "dft"}, "notes": ["A learned potential took the relaxation's first steps, and DFT finished it. No distortion of lower symmetry was looked for, except any that an order of spins or orbitals brings, so the crystal may be unstable against one.", "The hull is built from a list of measured and predicted phases of these elements, in the same method. Most of those were relaxed by a learned potential and then loosely by DFT, which in a few left the potential's cell as it was.", "In our tests the cohesive energies of 22 transition metals missed by 0.4 eV per atom on average, and a compound carries its elements' errors in proportion.", "A label such as K1 counts that element's sites, in the structure's order.", "The formation energy is relative to bcc K, bcc Nb, grey As and O₂ molecules.", "Our list of phases has no other structure of this formula, so none was compared.", "The gap in r²SCAN+rVV10 is typically 20 to 30% too narrow, by our tests."], "values": {"formation_energy_eV_per_atom": -0.975, "energy_above_hull_meV_per_atom": 0, "cohesive_energy_eV_per_atom": 3.19, "band_gap_eV": 1.47, "gap_is_direct": false, "least_direct_gap_eV": 1.52, "density_g_per_cm3": 2.86, "volume_Å3_per_atom": 30.02, "magnetic_order": "none", "dimensions_of_bonding": 3, "is_polar": false, "nearest_neighbours_Å": {"Nb–O": 1.82, "Nb–As": 2.51, "K–O": 2.69, "K–As": 3.17, "K–K": 3.29}, "neighbours": {"K1": "1 O at 2.78 Å and 3 As at 3.17 Å [KOAs₃, with angles of 89 and 120°]", "K2": "7 K (3 at 3.55, 1 at 4.01 and 3 at 4.03 Å), 6 As (3 at 3.71 and 3 at 3.82 Å) and 3 Nb at 3.99 Å", "K3": "3 As at 3.39 Å and 7 K (3 at 3.66, 1 at 4.01 and 3 at 4.13 Å)", "K4": "1 O at 2.69 Å, 4 As at 3.29 to 3.56 Å, 4 K at 3.29 to 4.03 Å and 1 Nb at 3.64 Å", "Nb": "1 O at 1.82 Å and 3 As at 2.51 Å [NbOAs₃ tetrahedron, angles 106 to 112°]", "As": "1 Nb at 2.51 Å and 8 K at 3.17 to 3.82 Å", "O": "1 Nb at 1.82 Å and 4 K (3 at 2.69 and 1 at 2.78 Å)"}, "lowest_mixture_of_other_formulas": [{"formula": "K7NbAs4", "space_group": "Pmn2_1", "share_of_atoms": 0.818, "formation_energy_eV_per_atom": -0.633, "structure_is_from": "the Materials Project"}, {"formula": "K3NbO4", "space_group": "P-1", "share_of_atoms": 0.182, "formation_energy_eV_per_atom": -2.427, "structure_is_by_analogy": true}], "energy_above_that_mixture_meV_per_atom": -16}, "measured": ["Measured at an unlisted temperature: a = 11.041 Å (Nuss et al., Zeitschrift für Kristallographie - New Crystal Structures 217, 314, 2002; COD 8100736). The relaxed volume is 1.9% smaller. In the measured cell, the relaxed fractional coordinates put every atom within 0.07 Å of its measured place. One K atom's nearest O in the measured crystal lies at 2.91 Å, and in the relaxed one those two lie 2.78 Å apart. Either the calculation or the measurement may be at fault, since published coordinates are often much less sure than the cell.", "Measured: volume 30.59 Å³/atom (293 K, diffraction)."], "structure": {"cell": {"a": 10.971}, "sites": [["K", "4a", 0.0646, 0.0646, 0.0646], ["K", "4a", 0.3867, 0.3867, 0.3867], ["K", "4a", 0.5977, 0.5977, 0.5977], ["K", "12b", 0.0332, 0.2859, 0.3817], ["Nb", "4a", 0.8221, 0.8221, 0.8221], ["As", "12b", 0.053, 0.2708, 0.8622], ["O", "4a", 0.9182, 0.9182, 0.9182]], "relaxed_in": "r²SCAN+rVV10", "before_relaxation": {"source": "a measured one from the Crystallography Open Database", "space_group": "P2_13", "cell": {"a": 11.041}, "sites": [["K", "4a", 0.0678, 0.0678, 0.0678], ["K", "4a", 0.3875, 0.3875, 0.3875], ["K", "4a", 0.5989, 0.5989, 0.5989], ["K", "12b", 0.0349, 0.2871, 0.3846], ["Nb", "4a", 0.8198, 0.8198, 0.8198], ["As", "12b", 0.0557, 0.2693, 0.8637], ["O", "4a", 0.9155, 0.9155, 0.9155]]}}, "notes_on_the_results": {"notes": ["The relaxed crystal is itself among the listed phases, one from the Materials Project, and the Materials Project or the COD lists a sample in its space group.", "No moments survive from a start with parallel spins.", "The band gap is indirect, from a point near k = (0.25, 0.25, 0) to Γ. At their nearest, the two edges' k-points lie 0.20 Å⁻¹ apart. The least direct gap lies at a point near k = (0.06, 0.06, 0.06). Here k is in the reciprocal axes of the conventional cell."], "on_the_method": {"known_error": "On compounds with a large volume per atom in our tests, it missed measured formation enthalpies by 0.06 eV per atom and volumes by 1.7% on average. Its competing phases and elements may have used any of our builds. Put on one zero, their energies agreed within 0.13 meV per atom in nine of ten, but about one magnetic run in fifty ended in another state."}}, "run_times": {"relaxation_and_ground_state": ["The learned potential PET-MAD, first guess at the structure, which DFT may not use (44 atoms): 14 s on 4 vCPUs (AMD EPYC).", "r²SCAN+rVV10 single point, 2 runs (44 atoms): 19 s (32 k-points) and 22 s (2×2×2 k-mesh, spin-polarised) on 16 vCPUs (AMD EPYC).", "r²SCAN+rVV10 relaxation (44 atoms, 2×2×2 k-mesh, 5 steps): 22 s on 16 vCPUs (AMD EPYC).", "r²SCAN+rVV10 single point with band energies, 3 runs (44 atoms, 3×3×3 k-mesh): from 31 s (bands at 9 k-points) to 45 s (bands at 19 k-points) on 16 vCPUs (AMD EPYC), summing to 1.9 min.", "Together these used 48 vCPU-minutes."]}}